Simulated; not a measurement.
{"title": "Br* + H* → HBr(g), at two neighbouring atoms of a step's edge (Si–Br and Si–H) on otherwise H-covered Si(001)-2×1 with unrebonded SB steps", "sort": "recombinative desorption", "process": "epitaxy on Si from the vapour, or its doping, pretreatment or contamination", "equation": "Br* + H* → HBr(g)", "surface": "H-covered Si(001)-2×1 with unrebonded SB steps: a strip of the top layer, three dimers long, that repeats every eight surface spacings. The steps cross its dimer rows, and each atom of their edges keeps a dangling bond. Each dangling bond bears H, except at the reacting site. The site is two neighbouring atoms of a step's edge (Si and Si), of which the first bears Br and the second H. In the equation, * marks a group on the surface.", "series": [{"series": "recombinative desorption, as the face changes (reaction: Br* + H* → HBr(g); crystal: Si; cover of the other sites: H)", "what_changes": "the face", "here": "(001)-2×1 with unrebonded SB steps, at two neighbouring atoms of a step's edge (Si–Br and Si–H)"}, {"series": "recombinative desorption, as the reaction changes (crystal: Si; face: (001)-2×1 with unrebonded SB steps; cover of the other sites: H; site: two neighbouring atoms of a step's edge)", "what_changes": "the reaction", "here": "Br* + H* → HBr(g), at two neighbouring atoms of a step's edge (Si–Br and Si–H)"}, {"series": "recombinative desorption, as the site's atoms change (reaction: Br* + H* → HBr(g); crystal: Si; face: (001)-2×1 with unrebonded SB steps; cover of the other sites: H; site: two neighbouring atoms of a step's edge)", "what_changes": "the site's atoms", "here": "at two neighbouring atoms of a step's edge (Si–Br and Si–H)"}], "method": {"slab": "The slab has 7 atomic layers, and was built at the bulk's r²SCAN+rVV10 lattice constants. Its lowest two layers are held, as is the underside's ending of H. The top's reconstruction and cover were chosen, and weren't tested against others. For this record DFT relaxed all but the 128 held atoms of the slab's 304 (Si₂₀₄H₉₉Br), in a periodic cell of 15.37 by 30.75 Å at 90° (4.73 nm²) that is 22.5 Å high.", "dft": "Plane-wave PAW DFT in our DFT code, with a cutoff of 510 eV (around which the plane waves fade out), the single k-point (0.25, 0.25), Gaussian smearing of 0.02 eV and a dipole correction. Each gas is one molecule in a box, at the same cutoff. Structures were converged on r²SCAN+rVV10's own forces, to 0.03 eV/Å unless a doubt says otherwise, by our optimiser, in which a learned potential only chooses the next point. Each energy is then a single point with a search for lower electronic states, magnetic ones included. The values in HSE06-D3(BJ), rev-vdW-DF2 and RPBE are such single points on r²SCAN+rVV10's structures, and not those methods' own minima or saddles. RPBE has no dispersion term, so can put a state that dispersion binds, as it does a large adsorbed molecule, far too high.", "search": "Paths were searched with the potential PET-MAD (PET-MAD-S 1.6, learned from r²SCAN without spin), with D3(BJ) added. From 1 choice of reacting atoms it relaxed 80 poses with the bonds half made, tried to climb from 1 of them to saddles, and drove the bonds from 10 other starts, and found 9 paths, repeats included. One of the lowest paths was then tried in DFT. A lower path, or another reaction altogether, may exist.", "zero_point_terms": "They are harmonic, from the vibrations of 11 atoms at and around the reacting bonds, with all the others held. Each is for r²SCAN+rVV10's own states, and needn't suit a method whose value is between others."}, "known_errors": ["This sort of step missed our check against measurements. Against 6 measured barriers to the desorption of H₂ from Si, Ge and diamond, and of HCl and HBr from Ge, with zero-point terms added and the lowest of our mechanisms for each, r²SCAN+rVV10 was off by 0.33 eV on average (15% of their mean size), and too high in 4. On the same structures the error was 0.34 eV (15%) in HSE06-D3(BJ), 0.43 eV (19%) in rev-vdW-DF2, 0.49 eV (21%) in RPBE. Of 8 differences over 0.3 eV between those cases, r²SCAN+rVV10 had the right sign in 8, and was off by 0.63 eV (39%) on average. Most of the references rest on desorption peaks with an assumed prefactor, and are uncertain by about 15%. The largest misses, on diamond, are each for one mechanism. ", "In 94 random steps of this kind, a second search with two to four times the tries found a path more than 0.1 eV lower, or one with no barrier, in 6, where barriers averaged 1.0 eV. Six slower ones hadn't ended, and neither search can find a mechanism that wasn't among its routes.", "On our structures, mostly of non-metals, VASP's single points repeated 133 of r²SCAN+rVV10's barriers to 0.008 eV on average (1% of their mean size), and 159 reaction energies to 0.012 eV (1%). A finer k-mesh moved such values by under 0.01 eV on average (under 1%), and by 0.17 eV at most.", "Energies are electronic ones, extrapolated to no smearing, with no zero-point, thermal or entropy terms and no spin–orbit coupling. They hold for this slab and coverage, and the slab's size wasn't varied for this case."], "doubts": ["Some of these results are doubtful; see the notes after them."], "reacting_bonds": {"site_and_mechanism": "the two groups join and leave", "bonds_to_form": ["Br304–H303"], "bonds_to_break": ["Si28–H303"], "bonds_free_to_break_or_stay": ["Si27–Br304"]}, "outcome": "No saddle was found, and the barrier is unknown. A rough scan of the bonds' lengths rose 0.19 eV above both the path's start and the products apart.", "values": [{"quantity": "barrier", "definition": "No saddle was found, in r²SCAN+rVV10. The other methods didn't test that.", "eV": null}, {"quantity": "reaction energy", "definition": "The energy of the products apart less that of the surface before the step. It's negative where the step releases energy. The surface after is the lowest of 3 relaxed forms.", "eV": {"r²SCAN+rVV10": 3.15, "HSE06-D3(BJ)": 3.22, "rev-vdW-DF2": 3.1, "RPBE": 2.53}, "agreement": "The slab's 3 methods with dispersion agree on the sign, and span 0.12 eV, or 4% of r²SCAN+rVV10's value. RPBE, without dispersion, has the same sign as r²SCAN+rVV10.", "zero_point_term_to_add_eV": {"r²SCAN+rVV10": -0.09}}], "states": {"about": "All of these are r²SCAN+rVV10's, unless a key names another method. An atom's number is its place in the cell, and a bonded neighbour is any atom within about 1.3 times the sum of the covalent radii, which at a saddle can be a mere contact. Energies count from the surface before the step, with any arriving gas far away. Stiff vibrations are the harmonic ones above 1300 cm⁻¹, of the atoms around the reacting bonds alone. Bader's charges are left out where their basins were doubtful, and on a slab with covalent bonds between like atoms, where their signs can mislead. Löwdin's are on another scale, and are too positive by the electrons that their orbitals miss, as their mean shows. Atoms' moments are Hirshfeld's. A slab's gap and edges are those of the whole thin slab at its k-points, surface states and underside included, so they aren't the material's own. Those points omit Γ, so they can overstate even the slab's gap, and serve only to compare states. Where a molecule has no bound empty level, its LUMO is a state of its box. The dipole is the whole cell's, and is positive where its positive end is on top.", "in_order": [{"state": "the surface before the step", "is": "a minimum", "energy_eV": 0.0, "lengths_Å": {"Br304–H303": 3.77, "Si28–H303": 1.5, "Si27–Br304": 2.26}, "stiff_vibrations_per_cm": [2146, 2163, 2171], "bonded_neighbours_Å": {"Si27": "Br304 2.26, Si3 2.34, Si59 2.34, Si58 2.36", "Si28": "H303 1.50, Si59 2.34, Si4 2.36, Si60 2.37", "H303": "Si28 1.50", "Br304": "Si27 2.26"}, "loewdin_charges_e": {"Si27": 0.28, "Si28": 0.14, "H303": -0.05, "Br304": -0.2, "mean of all atoms": 0.04}, "gap_eV": {"r²SCAN+rVV10": 1.98, "HSE06-D3(BJ)": 2.43}, "band_edges_from_the_vacuum_eV": {"r²SCAN+rVV10": {"highest_filled": -5.43, "lowest_empty": -3.45}, "HSE06-D3(BJ)": {"highest_filled": -5.68, "lowest_empty": -3.25}}, "dipole_e_Å": 0.36}, {"state": "the path's start", "is": "a minimum", "energy_eV": 0.0, "lengths_Å": {"Br304–H303": 3.78, "Si28–H303": 1.5, "Si27–Br304": 2.26}}, {"state": "the path's end", "is": "no minimum, but the point to which the atoms were dragged", "energy_eV": 3.34, "lengths_Å": {"Br304–H303": 1.43, "Si28–H303": 3.31, "Si27–Br304": 4.47}}, {"state": "the surface after the step", "is": "a minimum", "stiff_vibrations_per_cm": [2157, 2163], "bonded_neighbours_Å": {"Si27": "Si59 2.33, Si3 2.34, Si58 2.35", "Si28": "Si59 2.33, Si4 2.34, Si60 2.35"}, "loewdin_charges_e": {"Si27": 0.01, "Si28": 0.01, "mean of all atoms": 0.04}, "moments_muB": {"cell": -2.0, "Si27": -0.59, "Si28": -0.59}, "gap_eV": {"r²SCAN+rVV10": 1.12, "HSE06-D3(BJ)": 1.45}, "band_edges_from_the_vacuum_eV": {"r²SCAN+rVV10": {"highest_filled": -5.07, "lowest_empty": -3.95}, "HSE06-D3(BJ)": {"highest_filled": -5.26, "lowest_empty": -3.81}}, "dipole_e_Å": 0.43}, {"state": "the leaving gas", "is": "a molecule of HBr", "lengths_Å": {"Br304–H303": 1.42}, "stiff_vibrations_per_cm": [2638], "bonded_neighbours_Å": {"H303": "Br304 1.42", "Br304": "H303 1.42"}, "loewdin_charges_e": {"H303": 0.22, "Br304": -0.14, "mean of all atoms": 0.04}, "homo_lumo_gap_eV": {"r²SCAN+rVV10": 6.8, "HSE06-D3(BJ)": 7.31}}]}, "structures": {"about": "Positions in Å of the reacting groups and the atoms that hold them, with the vacuum along +z. The slab is periodic in its plane, so two bonded atoms may be printed a cell apart. The minima and saddles are r²SCAN+rVV10's.", "the path's start": "Si3 8.41 15.48 14.99; Si4 10.82 15.41 15.00; Si27 7.75 13.61 13.75; Si28 11.46 13.49 13.79; Si58 5.75 13.49 12.49; Si59 9.61 13.38 12.34; Si60 13.45 13.48 12.50; H303 11.45 12.28 14.66; Br304 7.74 11.97 15.30", "the surface after the step": "Si3 8.41 15.38 15.01; Si4 10.81 15.38 15.01; Si27 7.76 13.52 13.74; Si28 11.46 13.53 13.74; Si58 5.76 13.47 12.50; Si59 9.61 13.37 12.34; Si60 13.46 13.47 12.50"}, "notes_on_the_results": {"doubts": ["The total spin changes between the path's end and the products apart. The crossing between the spin states wasn't calculated, and may lie higher or slow the step.", "The products apart have unpaired spins, which the path's end lacks, and the stretch on which those unpair wasn't calculated.", "The program warned of the electronic state or energy of the surface after the step (changed order)."]}, "run_times": ["relaxations with the learned potential PET-MAD and D3(BJ) (304 atoms): 73 s on 8 vCPUs (Intel Xeon).", "search for the step's paths with the learned potential PET-MAD and D3(BJ) (304 atoms): 7,448 s on 16 vCPUs (AMD EPYC).", "r²SCAN+rVV10 relaxation in our DFT code, with the learned potential PET-MAD choosing the steps, 5 runs (302 to 304 atoms): 189 to 986 s each on 16 vCPUs (AMD EPYC).", "a run of our DFT code that needed more memory, 8 runs (302 to 304 atoms): 199 to 752 s each on 16 vCPUs (AMD EPYC, Intel Xeon).", "r²SCAN+rVV10 single point in our DFT code, with a search for lower electronic states, 7 runs (302 to 304 atoms): 192 to 995 s each on 32 vCPUs (AMD EPYC, Intel Xeon).", "r²SCAN+rVV10 search for saddles and their ends in our DFT code, with the learned potential PET-MAD choosing the steps (304 atoms): 4,763 s on 16 vCPUs (Intel Xeon).", "r²SCAN+rVV10 single point in our DFT code, with a search for lower electronic states (302 atoms): 684 s on 16 vCPUs (AMD EPYC).", "r²SCAN+rVV10 relaxation of a molecule in our DFT code, with the learned potential PET-MAD choosing the steps (2 atoms): 21 s on 8 vCPUs (AMD EPYC).", "r²SCAN+rVV10 single point of a molecule in our DFT code, with a search for lower electronic states (2 atoms): 23 s on 8 vCPUs (Intel Xeon).", "rev-vdW-DF2 single point of a molecule in our DFT code, with a search for lower electronic states (2 atoms): 20 s on 8 vCPUs (Intel Xeon).", "RPBE single point of a molecule in our DFT code, with a search for lower electronic states (2 atoms): 12 s on 8 vCPUs (Intel Xeon).", "HSE06-D3(BJ) single point of a molecule in our DFT code, with a search for lower electronic states (2 atoms): 20 s on 8 vCPUs (Intel Xeon).", "rev-vdW-DF2 single point in our DFT code, with a search for lower electronic states (304 atoms): 98 s on 32 vCPUs (AMD EPYC).", "RPBE single point in our DFT code, with a search for lower electronic states, 2 runs (302 to 304 atoms): 272 to 658 s each on 16 vCPUs (AMD EPYC, Intel Xeon).", "HSE06-D3(BJ) single point in our DFT code, with a search for lower electronic states, 2 runs (302 to 304 atoms): 49 to 51 s each on one H200.", "rev-vdW-DF2 single point in our DFT code, with a search for lower electronic states (302 atoms): 1,250 s on 16 vCPUs (Intel Xeon).", "r²SCAN+rVV10 force constants by finite differences in our DFT code, 2 runs (302 to 304 atoms): 2,887 to 10,825 s each on 16 vCPUs (AMD EPYC, Intel Xeon).", "r²SCAN+rVV10 force constants by finite differences in our DFT code (2 atoms): 37 s on 8 vCPUs (Intel Xeon)."]}